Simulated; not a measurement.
{"formula": "HfTi5N4", "space_group": "C2/m", "property": "electric field gradients and quadrupole couplings", "method": {"name": "r²SCAN", "program": "dft", "known_error": "In our tests on 74 crystals, 83 quadrupole couplings of various elements lay typically 10% from the measured ones, and within 25% four times in five, though small ones can be far off."}, "notes": ["The gradients are for atoms at rest. Vzz is the tensor's principal value of largest size. A coupling is the size of eQVzz/h, for the isotope's tabulated quadrupole moment Q (Stone, IAEA, INDC(NDS)-0833, 2021). A site's number counts its element's sites in the structure's order.", "Spin–orbit coupling is left out, which can move the gradients at and beside Hf. In our tests it moved some heavy elements' by next to nothing, and Bi's in Bi₂Se₃ by over half."], "caution": "Some of these results are doubtful; see the notes after them.", "structure": {"cell": {"a": 13.018, "b": 3.056, "c": 6.128, "beta": 104.74}, "sites": [["Hf", "2a", 0, 0, 0], ["Ti", "2c", 0, 0, 0.5], ["Ti", "4i", 0.3262, 0, 0.6771], ["Ti", "4i", 0.3338, 0, 0.1506], ["N", "4i", 0.1716, 0, 0.0885], ["N", "4i", 0.4949, 0, 0.7358]], "relaxed_in": "r²SCAN", "starting_structure": "a calculated one from the Alexandria database"}, "values": {"sites": {"Hf": {"Vzz_1e21_V_per_m2": -11.1, "asymmetry": 0.24, "isotope": "177Hf", "quadrupole_coupling_size_MHz": 906, "highest_NQR_line_MHz": 193}, "Ti1": {"Vzz_1e21_V_per_m2": 4.05, "asymmetry": 0.13, "isotope": "49Ti", "quadrupole_coupling_size_MHz": 24.2, "highest_NQR_line_MHz": 5.17}, "Ti2": {"Vzz_1e21_V_per_m2": 2.43, "asymmetry": 0.22, "isotope": "49Ti", "quadrupole_coupling_size_MHz": 14.5, "highest_NQR_line_MHz": 3.1}, "Ti3": {"Vzz_1e21_V_per_m2": -2.2, "asymmetry": 0.04, "isotope": "49Ti", "quadrupole_coupling_size_MHz": 13.1, "highest_NQR_line_MHz": 2.81}, "N1": {"Vzz_1e21_V_per_m2": -0.88, "asymmetry": 0.06, "Vzz_axis": "along a (towards a neighbouring Ti)", "isotope": "14N", "quadrupole_coupling_size_MHz": 0.433, "highest_NQR_line_MHz": 0.332}, "N2": {"Vzz_1e21_V_per_m2": 0.56, "asymmetry": 0.66, "Vzz_axis": "towards a neighbouring Ti", "isotope": "14N", "quadrupole_coupling_size_MHz": 0.279, "highest_NQR_line_MHz": 0.255}}}, "ground_state": {"method": "r²SCAN", "program": "dft", "energy_above_hull_meV_per_atom": 78, "magnetic_order": "none"}, "notes_on_the_results": {"notes": ["By Löwdin's projections, N1's p orbital along the axis of Vzz holds 1.43 electrons, and the two across it 1.41 each on average; N2's p orbital along the axis of Vzz holds 1.42 electrons, and the two across it 1.43 each on average. These counts move charge from anions to cations, so they compare only between sites with like neighbours, and to about 0.03 electron. In our tests an imbalance of under 0.2 electron followed the gradient poorly.", "At Hf, Ti1, Ti2 and Ti3, a coarser mesh of k-points may change the gradient by up to a quarter, or by 0.04 × 10²¹ V/m² where it is small."]}, "run_times": {"this_property": ["r²SCAN single point with electric field gradients, 2 runs (10 atoms): 21 s (1,617 k-points) and 32 s (3,402 k-points) on 16 vCPUs (AMD EPYC).", "r²SCAN single point (10 atoms, 768 k-points): 16 s on 16 vCPUs (AMD EPYC).", "Together these used 18 vCPU-minutes."]}}